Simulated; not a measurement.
{"film": "amorphous Sn–Zn oxide (Sn:Zn = 2:1)", "defect": "an oxygen vacancy", "series": "Oxygen vacancies in amorphous Sn–Zn oxide (Sn:Zn = 2:1), from site to site", "method": "Plane-wave PAW DFT in our DFT code, at the one k-point (¼, ¼, ¼) and at the film's own fixed lattice. r²SCAN found the structures, with the middle of a smooth cutoff at 330 eV in the searches and then at 540 eV. HSE06, DD-PBE0 and HISS are single points at those structures, at 510 eV. DD-PBE0 has 1/ε∞ = 0.261 of exact exchange, by the film's calculated ε∞, and HISS is a double range-separated hybrid. An even number of electrons was relaxed without spin, and then tested for a lower magnetic state in r²SCAN, but in the hybrids only at saddles with a narrow gap. \"HSE06, relaxed\" is no single point, but has each structure converged again in HSE06. At each charge DFT relaxed starting structures about the site, and for a full shell that stayed there a learned potential proposed more. The lowest form at the site was taken, which needn't be the lowest in the cell. Where hops were searched, it then settled, step by step, into any lower minimum that it reaches with its electrons kept, either over less than 0.2 eV or, if that minimum is no hop away, by a way no higher than its lowest hop. Values are for the settled form unless they say otherwise. A vacancy lies at that O site of the perfect film which is left over when all O are matched to those by the least movement, so it can move while trapped electrons stay on some of the same metals. An ionised one often settles at another site, and its main level then includes that move. Annealing, which wasn't done, would let an ionised one find lower sites and the glass close up further about it, and so raise its levels. Where no other start held two electrons, some moved metals or an O by 1 to 3 Å to make room for them, and how fast such a form arises is unknown. A formation energy has the Fermi level at the conduction edge, counts O from ½O₂ and H from ½H₂ at rest, and has Kumagai and Oba's correction for a charge's images. A level (q/q′) is the Fermi level at which those charges tie. Levels are counted from the same method's conduction edge in the perfect cell, with its atoms at rest, so a negative one is in the gap and a positive one in the band. That edge is at Γ, from a 2×2×2 mesh. Electrons that spread over more than a quarter of the atoms are the band's, and give no value. Atoms' shares and charges, lengths and harmonic wavenumbers are r²SCAN's. A free energy adds the ideal gas and three modes for each atom that comes or goes, and no other change in the film's vibrations or edges. To see whether the glass itself had relaxed, each full shell's form was undone, with any missing O put back in the best of up to 25 holes. A form one hop away wasn't, and may include such a gain. It's the end of one of the lowest few hops, and others may end lower. A metal counts as bonded to O and to H within 2.6 and 2.35 Å for Sn and 2.5 and 2.25 Å for Zn. A bond to O is broken or made if it passes that by 0.15 Å on both sides. Coordinates are in Å from the O, the vacant site, the H or the middle of two H.", "film's_making": "The film is modelled by 6 cubic and periodic cells of 152 atoms, with no surface and no hydrogen of their own. They're fully oxidised (Sn at +4, Zn at +2), so no cation dopes them, and they have no carriers. A learned potential cooled each from a melt, at 30 K/ps from 1,900 to 700 K, at no pressure. Its cations began mixed at random, and cells so small can't show whether they would separate. r²SCAN relaxed the cells to zero pressure, though a cube keeps a shear stress, mostly of 1 to 2 GPa, and aged them: it put a vacancy (neutral, and +2) or a proton at each O, or a hydride beside each metal atom, relaxed, undid that and relaxed again, and kept forms that were over 0.04 eV lower with no O–O or metal–metal bond. A wider search can still find lower ones. A sputtered or ALD film isn't made so, and its structure may differ.", "known_errors": "A random sample of defects was repeated, across some tens of amorphous oxides of In or Sn with various other cations. At the same structures, 34 r²SCAN levels differed in VASP by 0.03 eV, and 70 formation energies by 0.05 (root mean squares; 2 and 4% of the gap). From each method's conduction edge, 136 levels lay on average 0.53 eV higher in r²SCAN than in the RPA with G₀W₀'s edge, and 0.38 higher in HSE06 (20 and 14% of G₀W₀'s gap). DD-PBE0's and HISS's differed from the RPA's by 2 and 4% of it (root mean squares), though their gaps are 19 and 23% wider. None of those was a one-electron level, or that of a hydroxyl's own search. The following tests are of the same methods in amorphous In–Ga–Zn oxides, and not in this film. At 34 sites r²SCAN's search was repeated with twice the effort and another seed. Of their 60 forms, 49 kept their energy within 0.05 eV. Seven came out lower, by up to 0.4 eV (about 30% of r²SCAN's gap), and four higher, by up to 0.75. Forms in five compositions were relaxed again in cells eight times as large, in r²SCAN at the lower cutoff and with no new search. Some bare vacancies then gave their electrons to the band, and fell by 0.4 to 1.5 eV (30% of r²SCAN's gap or more), so the small cell can hold forms that a film wouldn't. They were all three neutral ones whose filled level lay within 0.3 eV of the conduction edge, three of 13 from there to 0.7, and seven of nine at +1 within 0.6, but none of 13 deeper forms. With electrons kept at the defect, 39 levels moved by 0.05 eV (root mean square; 4% of that gap), and 81 formation energies by 0.06, but 20 others, in which more than five atoms move over 0.5 Å, by 0.18 (15%). Where the ionised vacancy barely stays at its site, how far it settles depends on the search. ", "lab_check": "Nothing that this method gives for defects in this film has been checked against measurements. Against six measured amorphous oxides with Sn or Mg, HSE06's gaps were on average 31% too narrow, and HISS's and DD-PBE0's 12 and 15% off (root mean squares). What follows is of the same method in oxides of In, Ga and Zn alone. We found no measured thermodynamic level or formation energy of this defect in an amorphous film, so those and their trends with composition are unchecked. In crystalline ZnO, each method makes the vacancy deep, with no stable +1 charge, as is observed. Its filled level's depth there was 32% (1.0 eV) less than its absorption peak's energy in HSE06, which misses our bar of 0.8 eV, and 9 to 11% less in DD-PBE0 and HISS. With no bar set, 53 neutral vacancies' filled levels in amorphous InGaZnO₄ were compared with the mean optical depths of states in two sorts of transistor, which were put down to vacancies only by comparison with DFT. On average HSE06's were 17 and 31% too shallow, DD-PBE0's 36 and 13% too deep, and HISS's within 15%. HSE06's gap of amorphous InGaZnO₄ is 21% under measured ones, and DD-PBE0's and HISS's are 8 to 9% over.", "cell": {"atoms": "Sn38 Zn19 O95", "side_Å": 12.23, "film's_density_g/cm³": 6.33}, "site": "cell 4, site 80 (Sn2Zn), an O that was chosen at random, apart from its cell's others", "that_O_in_the_perfect_film": {"its_metals_(and_how_many_O_each_has)": "Zn at 2.03 Å (4 O), Sn at 2.09 Å (6 O), Sn at 2.12 Å (6 O)", "Bader_charge_e": -1.27, "electron's_potential_energy_over_the_mean_at_O_eV": 0.08, "atoms_within_3.5_Å_xyz": "O 0.00 0.00 0.00; Zn 0.88 1.53 1.00; Sn -0.12 0.45 -2.04; Sn 1.09 -1.82 -0.01; Zn -2.38 -0.23 1.02; O 0.45 -1.58 -2.03; O 1.48 1.67 -1.55; O -0.41 -2.66 1.16; O 1.81 -1.45 1.88; O -1.90 1.58 1.70; O -2.21 0.05 -2.11; O 2.84 1.19 0.92; O 0.75 1.10 2.93; O 2.95 -1.17 -0.81; O -1.11 2.26 -2.21; O -1.25 -0.79 3.08; O -2.55 -2.26 -0.28; Zn 3.18 0.94 -0.92"}, "cell's_gap_eV": {"r²SCAN": 1.15, "HSE06": 2.21, "DD-PBE0": 3.02, "HISS": 3.21, "HSE06, relaxed": 2.28}, "calculated_static_permittivity_in_the_correction": 14.4, "charges": [{"charge": "+2", "starting_structures": "30, of which 20 went to another place or bonding", "has_settled_at_another_O_site": {"its_metals_(and_how_many_O_each_has)": "Zn at 1.99 Å (4 O), Sn at 2.04 Å (6 O), Sn at 2.05 Å (6 O)", "Bader_charge_e": -1.28, "electron's_potential_energy_over_the_mean_at_O_eV": 0.51}, "from_the_chosen_site_Å": 5.13, "film's_change": {"furthest_move": "O by 3.28 Å", "move_over_0.5_Å": "4 O and 1 Zn", "bonds_broken": "4 Sn–O and 4 Zn–O", "bonds_made": "5 Sn–O and 3 Zn–O"}, "atoms_within_3.5_Å_xyz": "O -1.40 -1.09 0.82; Sn -0.85 -1.36 -1.40; Sn 1.73 0.07 1.57; O -1.51 0.48 -1.72; O 2.08 1.34 -0.07; O 0.07 1.16 2.18; O 1.02 -0.57 -2.22; Sn -1.82 0.45 2.19; O 0.96 -1.78 2.07; O 2.64 -1.20 0.10; O 0.01 -2.96 -0.48; Zn -1.83 2.22 -0.89; Sn 2.86 0.07 -1.51; O -2.54 1.79 0.95; Sn -0.59 -3.07 1.52", "formation_energy_eV": {"r²SCAN": 1.1, "HSE06": 1.14, "DD-PBE0": 1.85, "HISS": 2.11, "HSE06, relaxed": 1.28}, "of_which_the_images'_correction_in_r²SCAN_eV": 0.34, "a_lower_form_one_hop_away": {"hop": "the vacancy moves", "barrier_in_r²SCAN_eV": 1.08, "formation_energy_eV": {"r²SCAN": 0.47, "HSE06": 0.57, "DD-PBE0": 1.28, "HISS": 1.54, "HSE06, relaxed": 0.69}}, "formation_energy_at_the_chosen_site,_before_it_settles_eV": {"r²SCAN": 2.7, "HSE06": 2.75, "DD-PBE0": 3.47, "HISS": 3.81}}, {"charge": "+1", "starting_structures": "3, of which 3 gave electrons to the conduction band", "no_form": "r²SCAN found none here, and the hybrids weren't tried."}, {"charge": "0", "starting_structures": "35, of which 24 gave electrons to the conduction band", "trapped_electrons": {"of_the_highest_filled_level": "Sn with 4 O has 26% (and gains 1.01 e)"}, "film's_change": {"furthest_move": "Sn by 0.76 Å", "move_over_0.5_Å": "1 Sn", "bonds_broken": "1 Sn–O"}, "atoms_within_3.5_Å_xyz": "Sn -0.33 0.47 -1.29; Zn 1.12 1.77 1.06; Sn 1.28 -2.08 -0.02; O 0.37 -1.62 -1.81; O 1.45 1.67 -1.47; Zn -2.61 -0.25 1.11; O -0.34 -2.68 1.11; O -1.91 1.55 1.60; O 1.83 -1.46 1.82; O 0.73 1.00 2.78; O -2.35 0.04 -1.99; O 2.87 1.07 0.86; O -1.12 2.19 -2.19; O -1.27 -0.81 3.00; O 3.02 -1.26 -0.84; Zn 3.14 0.84 -0.99; O -2.60 -2.29 -0.21", "trapped_electrons'_Kohn–Sham_level_eV": {"r²SCAN": -0.65, "HSE06": -1.24, "DD-PBE0": -1.97, "HISS": -1.79, "HSE06, relaxed": -1.36}, "formation_energy_eV": {"r²SCAN": 4.09, "HSE06": 3.79, "DD-PBE0": 3.82, "HISS": 4.11, "HSE06, relaxed": 3.8}}], "level_(+2/0)_from_the_conduction_edge_eV": {"r²SCAN": 1.49, "HSE06": 1.33, "DD-PBE0": 0.99, "HISS": 1.0, "HSE06, relaxed": 1.26}, "that_level_with_the_lower_forms_one_hop_away_eV": {"r²SCAN": 1.81, "HSE06": 1.61, "DD-PBE0": 1.27, "HISS": 1.29, "HSE06, relaxed": 1.55}, "stable_charge_at_the_conduction_edge,_before_any_hop": {"r²SCAN": "+2", "HSE06": "+2", "DD-PBE0": "+2", "HISS": "+2", "HSE06, relaxed": "+2"}, "those_methods_agree_on_it": true, "levels_with_every_charge_at_the_chosen_site_eV": {"(+2/0)": {"r²SCAN": 0.69, "HSE06": 0.52, "DD-PBE0": 0.17, "HISS": 0.15}}, "notes": ["At charge 0, r²SCAN's search found a way under 0.2 eV high on which it gives electrons to the conduction band."], "note_on_the_runs": "A run of rough relaxations has up to four, with the time of all and the steps of the longest.", "run_times": ["rough r²SCAN relaxations of a search, in our DFT code, 30 runs (151 to 152 atoms): 48 to 1,090 s each on 4 vCPUs (AMD EPYC, AMD EPYC 9755, Intel Xeon).", "relaxations with a learned potential, and not DFT, 2 runs (151 atoms): 6 to 9 s each on one shared H100.", "r²SCAN relaxation and single point, in our DFT code, 4 runs (151 to 152 atoms): 162 to 334 s each on 8 vCPUs (AMD EPYC 9755, Intel Xeon).", "single points in HSE06, DD-PBE0, HISS, with the search for lower states, in our DFT code, 4 runs (151 to 152 atoms): 34 to 38 s each on one H100.", "HSE06 relaxation and single point, in our DFT code, 4 runs (151 to 152 atoms): 19 to 45 s each on one H100.", "the molecule O₂ in each method, in our DFT code (2 atoms): 289 s on 8 vCPUs (AMD EPYC 9755).", "r²SCAN force constants by finite differences, in our DFT code (152 atoms): 207 s on 8 vCPUs (AMD EPYC 9755).", "single points in r²SCAN, HSE06, DD-PBE0, HISS, with the search for lower states, in our DFT code (152 atoms): 96 s on one H100.", "single points in HSE06, with the search for lower states, in our DFT code (152 atoms): 32 s on one H100."]}